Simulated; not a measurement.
{"formula": "Y2RhZn", "space_group": "P4/mmm", "property": "relaxed structure and formation energy", "method": {"name": "r²SCAN", "program": "dft", "known_error": "On alloys and other crystals with few anions or none in our tests, it missed measured formation enthalpies by 0.05 eV per atom and volumes by 1.5% on average. Its competing phases and elements may have used any of our builds. Put on one zero, their energies agreed within 0.13 meV per atom in nine of ten, but about one magnetic run in fifty ended in another state."}, "notes": ["A learned potential took the relaxation's first steps, and DFT finished it. No distortion of lower symmetry was looked for, except any that an order of spins or orbitals brings, so the crystal may be unstable against one.", "The hull is built from a list of measured and predicted phases of these elements, in the same method. Most of those were relaxed by a learned potential and then loosely by DFT, which in a few left the potential's cell as it was.", "In our tests the cohesive energies of 22 transition metals missed by 0.4 eV per atom on average, and a compound carries its elements' errors in proportion.", "The states at the Fermi level are averaged over about 0.1 eV.", "The formation energy is relative to hcp Y (ferromagnetic in r²SCAN, unlike the real metal; the moments lower that metal by about 40 meV per Y atom), fcc Rh and hcp Zn."], "caution": "Some of these results are doubtful; see the notes after them.", "structure": {"cell": {"a": 3.483, "c": 7.018}, "sites": [["Y", "2g", 0, 0, 0.2375], ["Rh", "1c", 0.5, 0.5, 0], ["Zn", "1d", 0.5, 0.5, 0.5]], "relaxed_in": "r²SCAN", "before_relaxation": {"source": "a calculated one from the Alexandria database", "space_group": "Pmmm", "cell": {"a": 3.447, "b": 3.55, "c": 7.071}, "sites": [["Y", "2q", 0, 0, 0.2374], ["Rh", "1f", 0.5, 0.5, 0], ["Zn", "1h", 0.5, 0.5, 0.5]]}}, "values": {"formation_energy_eV_per_atom": -0.629, "energy_above_hull_meV_per_atom": 20, "cohesive_energy_eV_per_atom": 4.42, "band_gap_eV": 0.0, "states_at_fermi_level_per_eV_per_atom": 0.6, "unenhanced_sommerfeld_coefficient_mJ_per_K2_per_mol_of_atoms": 1.42, "density_g_per_cm3": 6.75, "volume_Å3_per_atom": 21.28, "magnetic_order": "none", "dimensions_of_bonding": 3, "is_polar": false, "nearest_neighbours_Å": {"Y–Rh": 2.97, "Y–Zn": 3.08}, "neighbours": {"Y": "4 Rh at 2.97 Å, 4 Zn at 3.08 Å and 6 Y (1 at 3.33, 4 at 3.48 and 1 at 3.69 Å)", "Rh": "8 Y at 2.97 Å, 4 Rh at 3.48 Å and 2 Zn at 3.51 Å", "Zn": "8 Y at 3.08 Å, 4 Zn at 3.48 Å and 2 Rh at 3.51 Å"}, "lowest_mixture_of_other_formulas": [{"formula": "Y5Rh3", "space_group": "P4/ncc", "share_of_atoms": 0.545, "formation_energy_eV_per_atom": -0.737, "structure_is_by_analogy": true}, {"formula": "YZn2", "space_group": "Imma", "share_of_atoms": 0.341, "formation_energy_eV_per_atom": -0.453, "structure_is_by_analogy": true}, {"formula": "Y2Rh2Zn", "space_group": "Immm", "share_of_atoms": 0.114, "formation_energy_eV_per_atom": -0.816, "structure_is_from": "OQMD"}], "energy_above_that_mixture_meV_per_atom": 20}, "notes_on_the_results": {"notes": ["The crystal's relaxation began in space group Pmmm with 4 atoms in the primitive cell, and ended within 0.03 Å of the higher symmetry of space group P4/mmm.", "Another structure of this formula, one from Alexandria in space group P2_1/m, lies 11 meV per atom below the crystal. That structure has a formation energy of −0.640 eV per atom and 22.2 Å³ per atom, and is listed with 8 atoms in its primitive cell. On its own mesh of k-points, that structure's gap is zero in r²SCAN.", "No lower state came from starting with parallel or opposed spins."]}, "run_times": {"relaxation_and_ground_state": ["The learned potential PET-MAD, first guess at the structure, which DFT may not use (4 atoms): 11 s on 4 vCPUs (AMD EPYC).", "r²SCAN single point, 11 runs: from 7 s (4 atoms, 392 k-points, light settings) to 20 s (8 atoms, 192 k-points, spin-polarised, light settings) on 4 vCPUs, summing to 2.1 min.", "r²SCAN relaxation (4 atoms, 448 k-points, 7 steps): 17 s on 4 vCPUs (AMD EPYC).", "r²SCAN relaxation (4 atoms, 2,548 k-points, 6 steps): 13 s on 16 vCPUs (AMD EPYC).", "r²SCAN single point with band energies (4 atoms, 512 k-points, bands at 412 k-points): 15 s on 4 vCPUs (AMD EPYC).", "Together these used 15 vCPU-minutes."]}}